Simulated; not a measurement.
{"property": "core-level binding energies and their shifts (XPS)", "surface": "bare Si(100), with buckled dimers (p(2×2))", "species": "SiI4 (silicon tetraiodide), after a reaction on the surface. It is split into I2Si (bonded to the surface's Si) and 2 × I (bonded to the surface's Si). Within the adsorbate 2 I–Si bonds opened.", "series": ["Core levels of the products of the adsorption of the compounds SiX4 on bare Si(100), with buckled dimers (p(2×2)), changing the ligands", "Core levels of the products of the adsorption of the compounds MI4 on bare Si(100), with buckled dimers (p(2×2)), changing the central atom M", "Core levels of the products of the adsorption of SiI4 on Si(100), changing how the surface is ended"], "slab": "The slab was cut from the bulk crystal, with 7 atomic layers and an H-capped back. The lowest 2 layers and their H are held. Here its cell has 57 Si, 16 H and 4 I in all, on 1.18 nm², which makes 0.85 of the added species per nm². The p(2×2) buckling stands in for the real face's closely related c(4×2).", "definition": "A binding energy is the energy that takes one electron out of that atom's core shell, with the other electrons relaxed and the nuclei held, as in the main line of an X-ray photoelectron spectrum (XPS). It counts from the clean face's vacuum level, with the substrate's own lines held where they are on the clean face, as spectra are aligned in practice. A measured spectrum counts from the sample's Fermi level, and so lies several eV lower, so it's the distances between the lines here, the substrate's included, that compare with one. A shift is this line less the other, so that a positive one is a higher binding energy. Its initial-state part is the change in the depth of the shell's Kohn–Sham level without a hole, and its final-state part is the rest, which is negative where the hole is better screened. Satellites, multiplets and vibrations are left out.", "method": "Plane-wave PAW DFT in VASP 6.6.1, in r²SCAN, HSE06 and PBEsol, all on that one structure, with a cutoff of 450 eV, real-space projectors, Gaussian smearing of 0.05 eV, a shifted 2×2 mesh, and the Coulomb kernel cut off across the vacuum. The PAW files are Si_GW, H and I. Each energy is the difference of two self-consistent total energies, with and without the hole (ΔSCF). The hole is spherical and has no spin, and the rest of the core is frozen. The runs have no spin. The electron leaves the slab. Our own classical correction turns the thin slab, with a hole in every cell, into a thick solid with one hole. It treats the hole as a charge in a layered dielectric (after Komsa and Pasquarello, Phys. Rev. Lett. 110, 095505, 2013), whose permittivity is the slab's own answer to a field in r²SCAN. With a hole the bands' fillings are held, with few or no empty bands, so VASP's warnings of too few bands and of their order are expected. The energy is minimised until a step gains under 3 meV, or for at most 16 steps (twice, if those still gain over 30), in PBEsol from the ground state's orbitals, and then in each other functional from the last one's. That aims at the state which grows out of the ground state, though where the hole pulls an empty level down, electrons can drift into it. HSE06 took one point of that mesh, plus r²SCAN's change from there to the whole mesh. Charges are Bader's, from critic2, and count the hole's own. They're only a rough guide to a shift, since a hole makes its atom's basin swell, and the border between two atoms of one element moves easily. So a species' gain of Bader electrons overstates what the hole draws from the slab, most of all where its atom is bonded to the surface. A bond here is a distance within about 0.4 Å of the sum of two covalent radii.", "scale": "The calculation gives only differences, so each functional is made to match one measured line of each element, which no shift depends on: Si 2p3/2 at 107.1 eV in SiH4 gas (our estimate from the 107.3 eV that Ozaki et al., 2016 give for Si 2p, which we take for the doublet's centre); I 3d5/2 at 627.56 eV in HI gas (as given by Beach, 1985).", "known_errors": "Our lab check was on bare and ended faces of Si, Ge, diamond and SiC, small organic molecules on Si and Ge, and bare III–V faces. r²SCAN missed 31 measured shifts between two lines of one element in one sample by 0.12 eV on average, or 25% of their mean size (HSE06 by 0.12 eV and PBEsol by 0.14 eV), and by 0.6 at most, and had the right sign in 24 of the 25 of 0.2 eV or more. It missed 6 distances between lines of unlike elements by 0.17 eV on average, or 0.06% (HSE06 by 0.16 eV and PBEsol by 0.24 eV), and by 0.3 at most. In a change of those from one species or surface to another it missed by 0.23 eV, or 25% of the changes' mean size. That met our own marks. It had no case like this one, with such a species on this sort of substrate, so these values' errors may be larger. On the molecules by which we chose the PAW files, r²SCAN's shifts differed on average from those of all-electron PySCF, whose whole core relaxes, by 0.18 eV for Si (7%; 6 molecules; 0.11 eV in the final-state part alone) and 0.05 eV for I (1%; 3 molecules; 0.32 eV in the final-state part alone). In tests on a few insulators and semiconductors, a line moved by 0.03 eV on average and 0.16 at most with the holes twice as far apart, at the same coverage (21 holes, in PBEsol); by 0.03 eV on average and 0.10 at most with a thicker slab (9 holes, in PBEsol); by 0.01 eV on average and 0.08 at most with a finer k-mesh (15 holes, in PBEsol); by 0.03 eV on average and 0.13 at most with a cutoff of 600 eV and exact projectors (9 holes, in r²SCAN). No shift of a surface species from a free molecule was checked against measurements, and such a one also has the error of the face's vacuum level. The lines are for this coverage, and include the field of the species in the other cells. In three PBEsol tests outside metals, a quarter of the coverage moved a line by 0.14 to 0.37 eV, or 14 to 27% of the species' change to the vacuum level. A line also depends on its structure: bonds 0.02 Å shorter moved one molecule's Hf 4f by 0.22 eV.", "substrate": {"about": "Its own lines are of a hole on one atom near the clean slab's middle, which is only 4 Å under its outermost atoms, moved by their initial-state shifts to the mean of that element's atoms there.", "binding_energy_eV": {"Si 2p3/2": {"r²SCAN": 104.24, "HSE06": 104.29, "PBEsol": 104.34}}, "standard_deviation_of_those_atoms'_levels_in_r²SCAN_eV": {"Si": 0.17}, "electronic_permittivity_in_the_slab's_middle_in_r²SCAN": 12.5, "change_of_the_vacuum_level_from_the_clean_face's_in_r²SCAN_eV": -0.18}, "lines": [{"line": "Si 2p3/2", "atom": "Si1", "which_is": "Si in I2Si, bonded to 2 I, and to Si of the surface", "atoms_like_it_with_itself": 1, "bond_lengths_ang": {"I": [2.74, 2.78], "surface Si": [2.44]}, "height_over_the_clean_face's_outermost_heavy_atom_ang": 2.0, "binding_energy_eV": {"r²SCAN": 105.67, "HSE06": 105.9, "PBEsol": 105.73}, "shifts": [{"from": "the substrate's own line", "eV": {"r²SCAN": 1.42, "HSE06": 1.61, "PBEsol": 1.39}, "initial-state_part_in_r²SCAN_eV": 1.1, "final-state_part_in_r²SCAN_eV": 0.32}, {"from": "free SiI4's Si bonded to 4 I", "eV": {"r²SCAN": -3.13, "HSE06": -3.0, "PBEsol": -2.98}, "initial-state_part_in_r²SCAN_eV": -1.46, "final-state_part_in_r²SCAN_eV": -1.67}], "in_r²SCAN": {"bader_charge_without_and_with_the_hole_e": [0.48, -0.01], "species'_gain_of_bader_electrons_with_the_hole": 0.82, "correction_for_the_hole's_images_already_included_eV": 2.6}}, {"line": "I 3d5/2", "atom": "I2", "which_is": "I, bonded to Si of the surface", "atoms_like_it_with_itself": 2, "bond_lengths_ang": {"surface Si": [2.51]}, "height_over_the_clean_face's_outermost_heavy_atom_ang": 1.9, "binding_energy_eV": {"r²SCAN": 624.48, "HSE06": 624.44, "PBEsol": 624.46}, "shifts": [{"from": "free SiI4's I bonded to Si", "eV": {"r²SCAN": -2.03, "HSE06": -2.09, "PBEsol": -2.05}, "initial-state_part_in_r²SCAN_eV": -0.26, "final-state_part_in_r²SCAN_eV": -1.77}], "in_r²SCAN": {"bader_charge_without_and_with_the_hole_e": [-0.53, 0.07], "species'_gain_of_bader_electrons_with_the_hole": 0.29, "range_of_the_like_atoms'_initial-state_shifts_from_this_one_eV": [0.0, 0.22], "correction_for_the_hole's_images_already_included_eV": 2.65}}, {"line": "I 3d5/2", "atom": "I3", "which_is": "I in I2Si, bonded to Si, and to Si of the surface", "atoms_like_it_with_itself": 2, "bond_lengths_ang": {"Si": [2.78], "surface Si": [2.64]}, "height_over_the_clean_face's_outermost_heavy_atom_ang": 2.2, "binding_energy_eV": {"r²SCAN": 625.13, "HSE06": 625.09, "PBEsol": 625.06}, "shifts": [{"from": "free SiI4's I bonded to Si", "eV": {"r²SCAN": -1.38, "HSE06": -1.44, "PBEsol": -1.45}, "initial-state_part_in_r²SCAN_eV": 0.72, "final-state_part_in_r²SCAN_eV": -2.1}], "in_r²SCAN": {"bader_charge_without_and_with_the_hole_e": [-0.38, 0.1], "species'_gain_of_bader_electrons_with_the_hole": 0.38, "correction_for_the_hole's_images_already_included_eV": 2.64}}, {"line": "Si 2p3/2", "atom": "Si4", "which_is": "surface Si bonded to 3 Si, and to I of the species", "atoms_like_it_with_itself": 4, "bond_lengths_ang": {"Si": [2.37, 2.38, 2.43], "species I": [2.51]}, "height_over_the_clean_face's_outermost_heavy_atom_ang": -0.3, "binding_energy_eV": {"r²SCAN": 104.88, "HSE06": 104.95, "PBEsol": 104.93}, "shifts": [{"from": "the substrate's own line", "eV": {"r²SCAN": 0.64, "HSE06": 0.66, "PBEsol": 0.59}, "initial-state_part_in_r²SCAN_eV": 0.6, "final-state_part_in_r²SCAN_eV": 0.04}], "in_r²SCAN": {"bader_charge_without_and_with_the_hole_e": [0.37, -0.83], "range_of_the_like_atoms'_initial-state_shifts_from_this_one_eV": [-0.03, 0.16], "correction_for_the_hole's_images_already_included_eV": 2.5}}, {"line": "Si 2p3/2", "atom": "Si5", "which_is": "surface Si bonded to 3 Si, and to Si of the species", "atoms_like_it_with_itself": 1, "bond_lengths_ang": {"Si": [2.34, 2.35, 2.39], "species Si": [2.44]}, "height_over_the_clean_face's_outermost_heavy_atom_ang": -0.4, "binding_energy_eV": {"r²SCAN": 104.09, "HSE06": 104.16, "PBEsol": 104.21}, "shifts": [{"from": "the substrate's own line", "eV": {"r²SCAN": -0.15, "HSE06": -0.13, "PBEsol": -0.13}, "initial-state_part_in_r²SCAN_eV": -0.15, "final-state_part_in_r²SCAN_eV": 0.0}], "in_r²SCAN": {"bader_charge_without_and_with_the_hole_e": [0.01, -1.37], "correction_for_the_hole's_images_already_included_eV": 2.51}}], "agreement_of_the_functionals": {"shifts_whose_sign_they_agree_on": 6, "shifts_whose_sign_they_disagree_on": 0, "their_mean_span": "0.10 eV, or 7% of the shifts' mean size"}, "clean_face's_top_atoms'_binding_energies_in_r²SCAN_eV": ["Si bonded to 3 Si, 0.0 Å deep: 103.74", "Si bonded to 4 Si, 1.5 Å deep: 104.27", "Si bonded to 3 Si, 0.7 Å deep: 104.46"], "structure": {"about": "In Å, with z along the outward normal. The atoms with lines are numbered, and the rest of the species and the slab's nearest atoms follow.", "cell_ang": [[10.872, 0.0, 0.0], [0.0, 10.872, 0.0], [0.0, 0.0, 22.0]], "atoms": ["Si1 0.00 0.00 0.00", "I2 -3.10 -2.28 -0.13", "I3 1.87 -2.06 0.11", "Si4 -2.44 -3.30 -2.33", "Si5 0.07 -0.41 -2.40", "I -2.88 2.49 -0.11", "I 1.66 2.18 -0.11", "Si 1.03 1.31 -3.66", "Si -1.71 -1.42 -3.57", "Si -4.37 -4.04 -3.51", "Si 1.75 -2.11 -2.52", "Si -0.79 -5.03 -1.96", "Si -3.48 3.11 -2.45", "Si 2.92 1.98 -2.44", "Si -0.38 -2.69 -5.02", "Si -3.11 5.42 -5.00", "Si 0.77 -4.05 -3.47", "Si 2.34 -0.02 -5.07", "Si -1.72 4.26 -3.50"]}, "run_times": ["the ground state of a slab in VASP, in PBEsol and then r²SCAN, with its answer to a field (77 atoms): 478 s on 16 vCPUs (AMD EPYC).", "the ground state of a slab in VASP, in PBEsol and then r²SCAN and then HSE06 (77 atoms): 472 s on 16 vCPUs (AMD EPYC).", "a core hole of a slab in VASP, in PBEsol and then r²SCAN, 5 runs (77 atoms): 192 to 313 s each on 16 vCPUs (AMD EPYC, Intel Xeon).", "a core hole of a slab in VASP, in PBEsol and then r²SCAN and then HSE06, 5 runs (77 atoms): 353 to 448 s each on 16 vCPUs (AMD EPYC)."]}